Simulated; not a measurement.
{"formula": "C10H16N6S", "space_group": "P-1", "property": "refractive index and optical absorption", "method": {"name": "r²SCAN+rVV10 by independent particles, moved to HSE06's gap, without excitons, local fields, phonons or spin–orbit coupling", "program": "dft", "known_error": "In our tests on three crystals of molecules or rare-gas atoms the refractive index was 6 to 9% too high, partly because their relaxed cells are denser than the measured ones."}, "notes": ["Local fields, which are strong in a molecule or a molecular ion, would lower the index most along its bonds, and can halve the birefringence.", "The onsets rest on HSE06's gap, which is too narrow in such crystals, and leave out excitons, which lower a real edge and so take back much of that error, or reverse it. In our two tests, that gap lay 0.3 and 0.4 eV above the measured edge of absorption.", "Coordinates of k are in the reciprocal axes of the conventional cell.", "The remaining notes are on the crystal's structure and ground state.", "In a crystal of molecules, the gap in r²SCAN+rVV10 was typically 35 to 45% narrower than by G₀W₀ in our tests."], "structure": {"cell": {"a": 7.43, "b": 8.169, "c": 10.068, "alpha": 103.6, "beta": 102.48, "gamma": 92.11}, "sites": [["C", "2i", 0.0033, 0.2805, 0.1403], ["C", "2i", 0.0974, 0.0964, 0.7453], ["C", "2i", 0.109, 0.969, 0.8302], ["C", "2i", 0.1475, 0.4292, 0.2017], ["C", "2i", 0.2339, 0.8684, 0.0327], ["C", "2i", 0.2372, 0.9909, 0.9579], ["C", "2i", 0.2409, 0.7664, 0.5228], ["C", "2i", 0.3644, 0.8827, 0.1707], ["C", "2i", 0.3672, 0.5212, 0.7792], ["C", "2i", 0.4498, 0.6175, 0.3871], ["H", "2i", -0.0103, 0.0528, 0.6492], ["H", "2i", 0.0658, 0.2176, 0.8054], ["H", "2i", 0.0913, 0.7589, 0.5098], ["H", "2i", 0.132, 0.4166, 0.3961], ["H", "2i", 0.133, 0.5204, 0.1372], ["H", "2i", 0.2281, 0.1201, 0.7168], ["H", "2i", 0.2443, 0.4594, 0.7007], ["H", "2i", 0.2937, 0.8888, 0.5138], ["H", "2i", 0.2888, 0.883, 0.2525], ["H", "2i", 0.3058, 0.752, 0.6271], ["H", "2i", 0.333, 0.1039, 1.0004], ["H", "2i", 0.3311, 0.2728, 0.2646], ["H", "2i", 0.3504, 0.6544, 0.8182], ["H", "2i", 0.3867, 0.4627, 0.8683], ["H", "2i", 0.4453, 0.7732, 0.1654], ["H", "2i", 0.4587, 0.9975, 0.2029], ["N", "2i", 0.0111, 0.1694, 0.219], ["N", "2i", 0.1112, 0.7302, 0.9829], ["N", "2i", 0.1262, 0.5096, 0.3425], ["N", "2i", 0.2793, 0.6303, 0.4136], ["N", "2i", 0.3275, 0.3607, 0.2061], ["N", "2i", 0.4721, 0.488, 0.2812], ["S", "2i", 0.3721, 0.237, 0.518]], "relaxed_in": "r²SCAN+rVV10", "starting_structure": "a measured one from the Crystallography Open Database"}, "values": {"refractive_index_at_long_wavelengths": 1.76, "electronic_permittivity": 3.08, "refractive_index_at_589_nm": 1.79, "refractive_index_at_589_nm_by_polarisation": {"at 39° from a": 1.68, "at 26° from c": 1.77, "at 51° from a": 1.92}, "birefringence_at_long_wavelengths": 0.209, "birefringence_at_589_nm": 0.234, "abbe_number": 27, "onset_of_direct_absorption_at_1_per_μm_eV": 3.8, "onset_above_band_gap_eV": 0.03, "onset_of_direct_absorption_at_10_per_μm_eV": 5.43, "direct_absorption_at_589_nm_per_μm": 0, "efficiency_of_an_ideal_solar_cell_0.5_μm_thick_by_direct_absorption_percent": 0.3}, "ground_state": {"method": "r²SCAN+rVV10", "program": "dft", "energy_above_hull_meV_per_atom": 222, "magnetic_order": "none"}, "notes_on_the_results": {"notes": ["Every transition is moved up by 0.98 eV, which makes the least direct gap 3.80 eV, as in HSE06. The band gap in HSE06 is 3.77 eV, and without phonons nothing is absorbed between the two.", "The transition across r²SCAN+rVV10's least direct gap, at a point near k = (0.1, −0.3, 0.53), is weak: its Kane energy 2|p|²/m is 0.08 eV, as a mean over polarisations. The first transition at that point whose mean Kane energy is 1 eV or more lies 1.72 eV higher.", "Some polarisation reaches 1 per μm at 3.80 eV, and at 3.94 eV all of them do, a spread of 0.14 eV. The first polarisation lies at 55° from b and the last at 31° from a, 90° apart.", "Up to 11 eV, the mean ε₂, smoothed by 0.1 eV, has 5 peaks, of which the lowest in energy and the most prominent are 0.55 at 4.0 eV, 4.0 at 5.5 eV, 4.0 at 6.1 eV and 3.3 at 6.8 eV.", "The remaining notes are on the crystal's structure and ground state.", "Its volume ends 9% smaller than in the measured structure from which it began. The calculation leaves out thermal and zero-point expansion."]}, "run_times": {"this_property": ["HSE06 single point with band energies (66 atoms, 18 k-points, bands at 9 k-points): 65 s on 32 vCPUs (Intel Xeon).", "r²SCAN+rVV10 single point with independent-particle optics (66 atoms, 36 k-points, 240 bands, k·p interpolation between the k-points): 64 s on 16 vCPUs (Intel Xeon).", "r²SCAN+rVV10 single point with independent-particle optics (66 atoms, 36 k-points, 1 k-point for the optics, 89 empty bands): 21 s on 16 vCPUs (AMD EPYC).", "Together these used 57 vCPU-minutes."]}}